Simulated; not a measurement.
{"series": "the step H in the O vacancy + H on a nearby anion → the vacancy + H₂, in a cell of charge +2, at the O vacancy of amorphous Al₂O₃ in a stack of amorphous Al₂O₃ on amorphous InGa₃Zn₂O₈, by its depth at interface 1, amorphous InGa₃Zn₂O₈ under amorphous Al₂O₃", "what_changes": "its depth, and with it the local bonds and strain, which differ from site to site", "about": "These values are gathered from the members' own records, and the series may have further members that aren't given here. A pair of members is compared in the methods that have both. The methods disagree on it if two put it in opposite orders, each by more than any stated margin, and it's otherwise too close to tell if one is within that margin. Signs are counted likewise. A percentage is null where the mean size is within the margin. Agreement between methods doesn't show that they're right.", "quantities": [{"quantity": "the barrier from the start, in eV", "methods_and_checks": ["Plane-wave PAW DFT, with waves that fade out about a cutoff of 510 eV and end at 561, the one k-point (¼, ¼, ¼) and 0.01 eV of Gaussian smearing. A learned potential proposed each route, and r²SCAN and HSE06 each relaxed its ends and its elastic band, unless a member's note says otherwise. The other hybrids are single points on HSE06's path, and the other functionals on r²SCAN's. Each member has its own lowest route, so the partner atoms can differ, as well as what the series changes. A route has a start and an end. Each is this route's own local minimum, with the reactants or the products side by side, and their lowest form can lie well under it. Against 10 measured activation energies of H₂'s reaction with dangling bonds and of the H's loss, with zero-point terms, HSE06 was 0.35 eV off on average (16% of their size). That missed our marks, but beat predicting no change between like cases. The others' mean misses were: HISS 0.36 eV (17%), r²SCAN 0.39 eV (18%). At the Si and Ge of a channel, its barriers counted from H₂ in the gas were on average 0.33 eV too low (21%), and its energies to free an H atom 0.48 eV too high (18%). Some of the measured barriers count from H₂ dissolved in the oxide, which could move that first error by 0.1 eV (6%) either way. Those are all in Si, SiGe, SiC or SiO₂, and no other material's, passivant's or step's energy was checked."], "members": [{"member": "at a depth of 0.7 Å (O134, which was bonded to three Al)", "note": "The two paths differ in whether Al172–O229 and Al150–O236 change, so some of the functionals' spread may come from that.", "HSE06": 0.86, "HISS": 0.94, "r²SCAN": 0.77}, {"member": "at a depth of 1.2 Å (O101, which was bonded to two Al and one Ga)", "note": "In HSE06 and r²SCAN an atom over 5 Å away moves by over 0.4 Å between the ends, so the energies may include a change in the stack itself. The two paths differ in whether Al150–O236 changes, so some of the functionals' spread may come from that.", "HSE06": 1.69, "HISS": 1.83, "r²SCAN": 1.53}, {"member": "at a depth of 2.0 Å (O122, which was bonded to two Al and one Ga)", "HSE06": 1.73, "HISS": 1.84, "r²SCAN": 1.62}, {"member": "at a depth of 5.2 Å (O79, which was bonded to four Al)", "note": "In HSE06 and r²SCAN the end's H₂ is stretched, so it is bound to the site and not free. In r²SCAN another route's start, with the reactants placed otherwise, lies 0.38 eV under this one's, so the barrier from there is that much higher. In r²SCAN another route's end, with the products placed otherwise, lies 0.24 eV under this one's, so the barrier from there is that much higher."}]}, {"quantity": "the reverse barrier, in eV", "methods_and_checks": ["Plane-wave PAW DFT, with waves that fade out about a cutoff of 510 eV and end at 561, the one k-point (¼, ¼, ¼) and 0.01 eV of Gaussian smearing. A learned potential proposed each route, and r²SCAN and HSE06 each relaxed its ends and its elastic band, unless a member's note says otherwise. The other hybrids are single points on HSE06's path, and the other functionals on r²SCAN's. Each member has its own lowest route, so the partner atoms can differ, as well as what the series changes. A route has a start and an end. Each is this route's own local minimum, with the reactants or the products side by side, and their lowest form can lie well under it. Against 10 measured activation energies of H₂'s reaction with dangling bonds and of the H's loss, with zero-point terms, HSE06 was 0.35 eV off on average (16% of their size). That missed our marks, but beat predicting no change between like cases. The others' mean misses were: HISS 0.36 eV (17%), r²SCAN 0.39 eV (18%). At the Si and Ge of a channel, its barriers counted from H₂ in the gas were on average 0.33 eV too low (21%), and its energies to free an H atom 0.48 eV too high (18%). Some of the measured barriers count from H₂ dissolved in the oxide, which could move that first error by 0.1 eV (6%) either way. Those are all in Si, SiGe, SiC or SiO₂, and no other material's, passivant's or step's energy was checked."], "members": [{"member": "at a depth of 0.7 Å (O134, which was bonded to three Al)", "note": "The two paths differ in whether Al172–O229 and Al150–O236 change, so some of the functionals' spread may come from that.", "HSE06": 0.54, "HISS": 0.75, "r²SCAN": 0.49}, {"member": "at a depth of 1.2 Å (O101, which was bonded to two Al and one Ga)", "note": "In HSE06 and r²SCAN an atom over 5 Å away moves by over 0.4 Å between the ends, so the energies may include a change in the stack itself. The two paths differ in whether Al150–O236 changes, so some of the functionals' spread may come from that.", "HSE06": 0.57, "HISS": 0.68, "r²SCAN": 0.55}, {"member": "at a depth of 2.0 Å (O122, which was bonded to two Al and one Ga)", "HSE06": 0.55, "HISS": 0.63, "r²SCAN": 0.56}, {"member": "at a depth of 5.2 Å (O79, which was bonded to four Al)", "note": "In HSE06 and r²SCAN the end's H₂ is stretched, so it is bound to the site and not free. In r²SCAN another route's start, with the reactants placed otherwise, lies 0.38 eV under this one's, so the barrier from there is that much higher. In r²SCAN another route's end, with the products placed otherwise, lies 0.24 eV under this one's, so the barrier from there is that much higher.", "HSE06": 0.09, "HISS": 0.08, "r²SCAN": 0.1}], "agreement": {"margin": 0.05, "all methods": {"on_each_member's_sign": {"agree": 4, "disagree": 0}, "on_each_pair's_order": {"agree": 3, "disagree": 2, "too_close_to_tell": 1}}, "HISS against HSE06": {"on_each_member's_sign": {"agree": 4, "disagree": 0}, "on_each_pair's_order": {"agree": 3, "disagree": 0, "too_close_to_tell": 3}, "mean_difference": 0.0975, "mean_absolute_difference_as_percent_of_the_mean_size": 23.4, "mean_absolute_difference_in_changes_between_members_as_percent_of_their_mean_size": 47.6}, "r²SCAN against HSE06": {"on_each_member's_sign": {"agree": 4, "disagree": 0}, "on_each_pair's_order": {"agree": 3, "disagree": 0, "too_close_to_tell": 3}, "mean_difference": -0.0125, "mean_absolute_difference_as_percent_of_the_mean_size": 5.1, "mean_absolute_difference_in_changes_between_members_as_percent_of_their_mean_size": 14.5}}}, {"quantity": "the reaction energy, in eV", "methods_and_checks": ["Plane-wave PAW DFT, with waves that fade out about a cutoff of 510 eV and end at 561, the one k-point (¼, ¼, ¼) and 0.01 eV of Gaussian smearing. A learned potential proposed each route, and r²SCAN and HSE06 each relaxed its ends and its elastic band, unless a member's note says otherwise. The other hybrids are single points on HSE06's path, and the other functionals on r²SCAN's. Each member has its own lowest route, so the partner atoms can differ, as well as what the series changes. A route has a start and an end. Each is this route's own local minimum, with the reactants or the products side by side, and their lowest form can lie well under it. Against 10 measured activation energies of H₂'s reaction with dangling bonds and of the H's loss, with zero-point terms, HSE06 was 0.35 eV off on average (16% of their size). That missed our marks, but beat predicting no change between like cases. The others' mean misses were: HISS 0.36 eV (17%), r²SCAN 0.39 eV (18%). At the Si and Ge of a channel, its barriers counted from H₂ in the gas were on average 0.33 eV too low (21%), and its energies to free an H atom 0.48 eV too high (18%). Some of the measured barriers count from H₂ dissolved in the oxide, which could move that first error by 0.1 eV (6%) either way. Those are all in Si, SiGe, SiC or SiO₂, and no other material's, passivant's or step's energy was checked."], "members": [{"member": "at a depth of 0.7 Å (O134, which was bonded to three Al)", "note": "The two paths differ in whether Al172–O229 and Al150–O236 change, so some of the functionals' spread may come from that.", "HSE06": 0.31, "HISS": 0.18, "r²SCAN": 0.28}, {"member": "at a depth of 1.2 Å (O101, which was bonded to two Al and one Ga)", "note": "In HSE06 and r²SCAN an atom over 5 Å away moves by over 0.4 Å between the ends, so the energies may include a change in the stack itself. The two paths differ in whether Al150–O236 changes, so some of the functionals' spread may come from that.", "HSE06": 1.13, "HISS": 1.16, "r²SCAN": 0.98}, {"member": "at a depth of 2.0 Å (O122, which was bonded to two Al and one Ga)", "HSE06": 1.17, "HISS": 1.21, "r²SCAN": 1.05}, {"member": "at a depth of 5.2 Å (O79, which was bonded to four Al)", "note": "In HSE06 and r²SCAN the end's H₂ is stretched, so it is bound to the site and not free. In r²SCAN another route's start, with the reactants placed otherwise, lies 0.38 eV under this one's, so the barrier from there is that much higher. In r²SCAN another route's end, with the products placed otherwise, lies 0.24 eV under this one's, so the barrier from there is that much higher.", "HSE06": 1.05, "HISS": 1.12}]}]}